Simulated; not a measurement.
{"formula": "YNiIn6", "space_group": "P4/mmm", "property": "electric field gradients and quadrupole couplings", "method": {"name": "r²SCAN", "program": "our DFT code", "known_error": "In our tests on 74 crystals, 83 quadrupole couplings of various elements lay typically 10% from the measured ones, and within 25% four times in five, though small ones can be far off."}, "notes": ["The gradients are for atoms at rest. Vzz is the tensor's principal value of largest size. A coupling is the size of eQVzz/h, for the isotope's tabulated quadrupole moment Q (Stone, IAEA, INDC(NDS)-0833, 2021). A site's number counts its element's sites in the structure's order.", "Spin–orbit coupling is left out, which can move the gradients at and beside In. In our tests it moved some heavy elements' by next to nothing, and Bi's in Bi₂Se₃ by over half.", "The gradient at Ni is less sure than the known error says. In our repeats of gradients over 0.3 × 10²¹ V/m² that passed our other checks, our DFT code's and VASP's sizes differed by over a quarter at 17 of 48 sites of Ni and 12 of 44 of Ir, against 4% of all others."], "caution": "Some of these results are doubtful; see the notes after them.", "values": {"sites": {"Y": {"Vzz_1e21_V_per_m2": 5.56, "asymmetry": 0.0}, "Ni": {"Vzz_1e21_V_per_m2": 0.61, "asymmetry": 0.0, "isotope": "61Ni", "quadrupole_coupling_size_MHz": 2.38, "highest_NQR_line_MHz": 1.19}, "In1": {"Vzz_1e21_V_per_m2": 1.71, "asymmetry": 0.0, "Vzz_axis": "along c (towards a neighbouring In)", "isotope": "115In", "quadrupole_coupling_size_MHz": 31.8, "highest_NQR_line_MHz": 5.31}, "In2": {"Vzz_1e21_V_per_m2": -7.59, "asymmetry": 0.84, "Vzz_axis": "at right angles to c", "isotope": "115In", "quadrupole_coupling_size_MHz": 142, "highest_NQR_line_MHz": 22.2}}}, "structure": {"cell": {"a": 4.402, "c": 9.758}, "sites": [["Y", "1a", 0, 0, 0], ["Ni", "1b", 0, 0, 0.5], ["In", "2h", 0.5, 0.5, 0.1403], ["In", "4i", 0, 0.5, 0.3435]], "relaxed_in": "r²SCAN", "starting_structure": "a guess, made by putting other elements into a known structure and scaling its cell"}, "ground_state": {"method": "r²SCAN", "program": "our DFT code", "energy_above_hull_meV_per_atom": 134, "magnetic_order": "none"}, "notes_on_the_results": {"notes": ["By Löwdin's projections, In1's p orbital along the axis of Vzz holds 0.75 electrons, and the two across it 0.82 each on average; In2's p orbital along the axis of Vzz holds 0.75 electrons, and the two across it 0.65 each on average. These counts move charge from anions to cations, so they compare only between sites with like neighbours, and to about 0.03 electron. In our tests an imbalance of under 0.2 electron followed the gradient poorly.", "At Y and Ni, a coarser mesh of k-points may change the gradient by up to a quarter, or by 0.04 × 10²¹ V/m² where it is small.", "Where the asymmetry is near 1, Vzz's sign and axis say little."]}, "run_times": {"this_property": ["Our DFT code, r²SCAN single point with electric field gradients (8 atoms, 2,028 k-points): 15 s on 16 vCPUs (AMD EPYC).", "Our DFT code, r²SCAN single point with electric field gradients (8 atoms, 968 k-points): 26 s on 4 vCPUs (AMD EPYC).", "Our DFT code, r²SCAN single point (8 atoms, 486 k-points): 24 s on 4 vCPUs (AMD EPYC).", "Together these used 7.3 vCPU-minutes."]}}